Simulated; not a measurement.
{"formula": "CaBi2ZrO6", "space_group": "R3", "property": "Seebeck coefficient against doping and temperature", "of": {"carriers": "electrons"}, "method": {"name": "Boltzmann equation at a constant relaxation time, on HSE06's bands with spin–orbit coupling, as our own script fitted them to its levels and r²SCAN's", "program": "The DFT code and BoltzTraP2 26.3.1", "known_error": "In our only tests with gaps over 1 eV in r²SCAN, on three oxides and TiCoSb, whose gaps reach 2.2 eV, it fell short of all 14 measured coefficients, typically by a third."}, "notes": ["BoltzTraP2 interpolated the bands from 195 k-points that symmetry leaves distinct, and misses further points near the edges by about 1 meV.", "Each mass is that of one parabolic band with as many electrons and the same conductivity or Seebeck coefficient.", "The values without an axis are for grains of all orientations side by side.", "While one sign of carrier conducts, the coefficient depends on how the relaxation time changes with energy, and not on its length. The second set of values has scattering in proportion to the density of states, which in doped crystals missed measurements by more, nearly always falling short, and sometimes had the wrong sign.", "The highest power factor is sought among the dopings of 10¹⁷ to 10²¹ per cm³ that give the coefficient the carriers' own sign, and leave the Fermi level within 0.5 eV of the gap.", "Doping only moves the Fermi level in the static crystal's bands, which is crude at 10²¹ per cm³. Phonon drag and polarons are left out, and whether the crystal can be so doped or so heated isn't calculated.", "The remaining notes are on the crystal's structure and ground state.", "With spin–orbit coupling a gap in r²SCAN is usually too narrow, so it needn't be nearer the real one than the gap without."], "structure": {"cell": {"a": 5.932, "c": 14.879}, "sites": [["Ca", "3a", 0, 0, 0], ["Bi", "3a", 0, 0, 0.2172], ["Bi", "3a", 0, 0, 0.714], ["Zr", "3a", 0, 0, 0.5042], ["O", "9b", 0.0148, 0.4199, 0.7804], ["O", "9b", 0.0271, 0.7503, 0.6087]], "relaxed_in": "r²SCAN", "starting_structure": "a calculated one from the Alexandria database"}, "values": {"net_doping_per_cm3": [1e+18, 1e+19, 1e+20, 1e+21], "seebeck_coefficient_microvolt_per_K": {"300 K": [-573, -376, -186, -50], "600 K": [-658, -460, -265, -94], "900 K": [-708, -510, -313, -128]}, "seebeck_coefficient_with_scattering_by_density_of_states_microvolt_per_K": {"300 K": [-521, -324, -138, -2], "600 K": [-601, -403, -208, -35], "900 K": [-651, -452, -256, -73]}, "seebeck_coefficient_by_axis_microvolt_per_K": {"a": {"300 K": [-576, -378, -188, -54], "600 K": [-663, -464, -270, -100], "900 K": [-713, -515, -318, -135]}, "c": {"300 K": [-568, -370, -181, -40], "600 K": [-648, -450, -255, -77], "900 K": [-693, -495, -298, -109]}}, "conductivity_over_relaxation_time_1e18_per_ohm_m_s": {"300 K": [0.029, 0.29, 2.8, 20], "600 K": [0.023, 0.23, 2.3, 16], "900 K": [0.018, 0.18, 1.7, 13]}, "conductivity_over_relaxation_time_by_axis_1e18_per_ohm_m_s": {"a": {"300 K": [0.03, 0.3, 3.0, 21], "600 K": [0.025, 0.25, 2.4, 18], "900 K": [0.019, 0.19, 1.9, 15]}, "c": {"300 K": [0.027, 0.27, 2.6, 16], "600 K": [0.02, 0.2, 1.9, 13], "900 K": [0.015, 0.15, 1.4, 10]}}, "fermi_level_above_the_conduction_band_bottom_eV": {"300 K": [-0.11, -0.05, 0.02, 0.16], "600 K": [-0.28, -0.16, -0.03, 0.13], "900 K": [-0.48, -0.3, -0.12, 0.1]}, "conductivity_mass_in_electron_masses": {"300 K": [0.96, 0.96, 0.99, 1.4], "600 K": [1.2, 1.2, 1.3, 1.7], "900 K": [1.6, 1.6, 1.6, 2.1]}, "seebeck_mass_in_electron_masses": {"300 K": [1.9, 1.9, 1.8, 1.7], "600 K": [1.8, 1.8, 1.8, 1.7], "900 K": [1.8, 1.8, 1.7, 1.6]}, "highest_power_factor_over_relaxation_time_1e10_W_per_m_K2_s": {"300 K": 10, "600 K": 20, "900 K": 25}, "doping_at_that_power_factor_per_cm3": {"300 K": 2e+20, "600 K": 3e+20, "900 K": 5e+20}, "seebeck_coefficient_at_that_power_factor_microvolt_per_K": {"300 K": -155, "600 K": -171, "900 K": -181}, "gap_of_these_bands_eV": 3.71}, "ground_state": {"method": "r²SCAN", "program": "dft", "energy_above_hull_meV_per_atom": 46, "magnetic_order": "none"}, "notes_on_the_results": {"notes": ["The bands are r²SCAN's, corrected by a fit to HSE06's own levels at 49 k-points. Near the edges the fit misses a point that is left out of it by about 3 meV, on average.", "The bands have a gap of 3.71 eV, against a gap of 3.05 eV in r²SCAN with spin–orbit coupling.", "Within 0.3 eV of their bottom, the conduction bands have minima at a point near k = (0.15, 0.37, 1.07) (6 valleys, in one spin–orbit branch). Here k is in the reciprocal axes of the conventional cell. Valleys with a barrier of under 15 meV between them count as one. Where the coupling parts the spins, a valley that is named for a point may lie beside it.", "The remaining notes are on the crystal's structure and ground state.", "Without spin–orbit coupling, a wide gap in r²SCAN of an oxide of Bi is typically within about 10% of the measured edge of absorption."]}, "run_times": {"this_property": ["r²SCAN+SOC single point with band energies, 5 runs (10 atoms, 4×4×4 k-mesh): from 12 s (bands at 7 k-points) to 36 s (bands at 91 k-points) on 16 vCPUs (Intel Xeon), summing to 1.9 min.", "Gaussian-process model of a hybrid's correction to the bands, 3 runs: 2 s each on 4 vCPUs (AMD EPYC), summing to 6 s.", "HSE06+SOC single point with band energies, 2 runs (10 atoms, 3×3×3 k-mesh, light settings): 75 s (bands at 19 k-points) and 3.6 min (bands at 24 k-points) on 16 vCPUs (AMD EPYC).", "BoltzTraP2, band interpolation and Boltzmann transport (10 atoms, 10 bands, 195 irreducible k-points): 7 s on 4 vCPUs (AMD EPYC).", "BoltzTraP2, band interpolation and search for valleys (10 atoms, 10 bands, 195 irreducible k-points): 6 s on 4 vCPUs (AMD EPYC).", "Together these used 1.8 vCPU-hours."]}}